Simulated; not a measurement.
{"formula": "Pd6Ga2As", "space_group": "P-62m", "property": "optical response and colour of a metal", "method": {"name": "r²SCAN", "program": "dft", "known_error": "In our tests on 21 metals, its reflectance near 633 nm missed the measured one by 4 percentage points in the median, but by 19 to 28 in copper, TiN and AuAl₂, and in an earlier test by 38 in VN."}, "notes": ["The spectrum is that of independent particles, without local fields or spin–orbit coupling. The free electrons' damping isn't calculated, but taken as 0.1 eV. The transitions between bands are smeared by 0.1 eV, and their lifetimes, which would smooth peaks and dips, are left out.", "A reflectance is a flat surface's at normal incidence, and the colour is that of its mirror reflection in daylight. They and ε are means over polarisations. The film is free-standing and has that mean ε, and the sunlight is AM1.5G. The sphere is far smaller than the wavelength, and a value for a range is a mean over photon energy.", "The lowest plasmon is taken as the first energy at which ε₁ rises through zero with an ε₂ under 2, or under 5 if that zero is sharp. The strongest peak of energy loss can lie far higher. Over 8 eV ε₁ often grazes zero, so the plasmon can be many eV wide, and another zero could have counted. Its energy hasn't been tested against measurement."], "structure": {"cell": {"a": 6.738, "c": 3.446}, "sites": [["Pd", "3f", 0.2654, 0, 0], ["Pd", "3g", 0.6015, 0, 0.5], ["Ga", "2c", "1/3", "2/3", 0], ["As", "1b", 0, 0, 0.5]], "relaxed_in": "r²SCAN", "starting_structure": "a calculated one from the Alexandria database"}, "values": {"unscreened_plasma_energy_of_free_electrons_eV": 4.74, "least_unscreened_plasma_energy_over_polarisations_eV": 4.33, "polarisation_of_plasmon_and_onset": "along c", "lowest_plasmon_eV": 15.16, "interband_onset_eV": null, "reflectance_percent": {"450 nm": 52, "550 nm": 60, "633 nm": 57, "650 nm": 55}, "permittivity_at_633_nm": {"ε1": 3.9, "ε2": 29}, "interband_ε2": {"0.5 eV": 53, "0.75 eV": 32, "1 eV": 19, "1.25 eV": 15, "1.5 eV": 17, "2 eV": 29, "3 eV": 10, "5 eV": 6.8}, "colour_CIELAB": {"L*": 81, "a*": -4, "b*": 6, "C*": 7}, "sunlight_absorbed_by_an_opaque_piece_percent": 42, "daylight_through_a_10_nm_film_percent": 20, "width_of_hyperbolic_range_eV": 0.0, "absorption_of_a_small_sphere_in_water_um2_per_um3": {"400 to 700 nm": 17, "700 to 1350 nm": 6.9}, "mean_interband_ε2_from_800_to_2500_nm": 25}, "ground_state": {"method": "r²SCAN", "program": "dft", "energy_above_hull_meV_per_atom": 7, "magnetic_order": "none"}, "notes_on_the_results": {"notes": ["The free electrons' plasma energy is 4.74 eV (4.3 across c and 5.5 along c). The plasmon is given for light polarised along c, where the crystal conducts best. That polarisation's ε₁ first rises through zero at 1.49 eV, but with an ε₂ of 11 that is too damped to count as a plasmon. The lowest zero that is sharp, or has little loss, is the plasmon at 15.16 eV.", "Up to 8 eV, the mean ε₂ of the transitions between bands has a local peak of 29 at 2.0 eV. For light polarised along c, the ε₂ of the transitions between bands is already over 1 at 0.3 eV, the lowest energy that is looked at, so no onset is given. A clear window, in which it stays under 1 just above the plasmon, is looked for only where the plasmon lies under 5 eV.", "At 633 nm, depending on the polarisation, it reflects 60% across c and 51% along c, a contrast of 8 points by the unrounded values.", "Between 0.5 and 5 eV, a small sphere of it in water absorbs with its most prominent peak at 1.34 eV, where its cross-section for each volume is 9.0 μm² per μm³ and ε is −4.3 + 11i for the polarisation that absorbs most. By 5 eV that cross-section has risen further, to 64. The sphere's plasmon needs ε₁ near −3.5 and a small ε₂.", "From 5.50 eV to 7.48 eV, ε₁ is negative for one polarisation and positive for another, and that is the widest of several such stretches. But to count as hyperbolic it has to be larger in size than ε₂ in both, and no such range is 0.05 eV wide. Within that stretch it comes nearest at 5.61 eV, where ε is −0.45 + 5.8i across c and 0.42 + 5.5i along c."]}, "run_times": {"this_property": ["r²SCAN single point with independent-particle optics (9 atoms, 637 k-points, 149 bands, k·p interpolation between the k-points): 2.4 min on 4 vCPUs (AMD EPYC)."]}}